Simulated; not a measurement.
{"material": "amorphous SiO₂/largely crystalline HfO₂ with an oxide layer of 75% Ag and 25% Be", "family": "dipole layers between amorphous silica and largely crystalline hafnia", "design": {"dopant": "Be", "codopant": "Ag", "share": 75}, "added_cations_1e14_per_cm2": {"Ag": 5.44, "Be": 1.81}, "method": "Learned potentials made this structure. NEP89 quenched the two films, and PET-MAD relaxed them, and then, with every mass set to 25 u, melted the middle of the stack at 5000 K, held it at 3200 K for 4.5 ps, cooled it to 1400 K in 9 ps and then to 100 K, and relaxed it. r²SCAN at 500 eV (PAW, Γ point, dipole correction) then relaxed it for up to 12 steps, towards 0.12 eV/Å. Atoms tagged 0 stayed where the potentials put them, and those tagged 2 moved as one body. The undoped stacks' and crystalline oxides' values were calculated beforehand in the DFT code, with the same PAW files. A threshold shift is the vacuum step of a blank, which is the same stack with a layer of HfO₂, less this stack's.", "check_against_measurements": "This method missed its check: for six elements, differences between mean shifts were 0.32 V off, where 0.25 was allowed and predicting no change gives 0.44. That supports a large change's direction, and not its size. The other quantities are unchecked. No measured shift was compared for Ag. No measured shift was compared for Be.", "limits": "There is no silicon channel, gate metal or fixed charge, and the layer was put at the interface by hand. The potentials have no explicit long-range electrostatics. PET-MAD's energies favour large dipoles more than r²SCAN's do, so it probably exaggerates differences between layers. The slab's free faces can set its gap. The melt's height is fixed by an assumed volume for each oxide, which the added thickness mostly repeats.", "note": "This is one small glass. Its step scatters from glass to glass by 0.6 to 1.2 V, depending on the layer, so only the mean of many is a prediction. A state's shares are as the DFT code divides it among the atoms, and another division would give other shares.", "zero_of_the_shifts": "The blank only adds HfO₂ to HfO₂, which should shift nothing, yet its vacuum step lies 0.26 ± 0.05 V from that of the stack with no layer, for an unknown cause. So the zero of these shifts is unsure by about that much, and those from the blank were mostly more negative than the measured ones.", "threshold_shift_of_all_cells_V": {"mean": -0.872, "standard_error": 0.078, "cells": 122, "mean_from_the_stack_with_no_layer": -0.612}, "r2SCAN": {"vacuum_step_hafnia_less_silica_eV": -0.61, "slab_gap_eV": 2.708, "highest_filled_state_shares": {"O": 0.44, "Si": 0.01, "Hf": 0.02, "Ag": 0.53, "Be": 0.0}, "lowest_empty_state_shares": {"O": 0.46, "Si": 0.09, "Hf": 0.01, "Ag": 0.45, "Be": 0.0}, "threshold_shift_V": -0.358, "largest_force_left_eV_per_angstrom": 0.088, "dopants": {"Ag": {"effective_coordination_number": 2.52, "oxygen_bond_angstrom": 2.243, "share_of_its_oxygens_on_Si": 0.87, "share_of_its_oxygens_on_Hf": 0.2}, "Be": {"effective_coordination_number": 3.88, "oxygen_bond_angstrom": 1.651, "share_of_its_oxygens_on_Si": 0.62, "share_of_its_oxygens_on_Hf": 0.5}}, "Si_O_Si_bridges": 42, "oxygens_on_one_Si": 12, "O_O_bonds": 0}, "structure_from_the_learned_potentials": {"cell_angstrom": [10.5, 10.5, 28.0], "elements": "O O O Si O O Si O O Si Si Si O O Si Si O Si O Si O Si Si Si O O Si O Si O O O Si Si O O Si O O Si O O Si O O O O O O O O O O Si O Si Si O O Si O O O O O O O O Si O O O O Hf Hf O O O O O O O O Hf Hf O O Hf O O O Hf O O O O Hf Hf O O O O Hf O Hf O O O Hf O Hf Hf O O O O O Hf Hf Hf O O O Hf Hf O O Hf O Hf O O O Hf O Hf O O O O Hf O Hf O Ag Ag Be Ag O Be O O Ag Ag O Ag O", "tags": "0110111100111100010000100000110111010111101111010000110011100111100010102121122122212112121111111122221112222122121112211221221112222211211222111111111111111", "positions_angstrom": [[9.99, 1.163, 5.275], [6.81, 10.128, 12.537], [4.47, 1.012, 12.726], [6.334, 0.602, 7.065], [0.086, 8.081, 9.156], [7.26, 4.512, 12.206], [7.451, 3.1, 11.357], [9.043, 9.746, 12.14], [8.33, 4.993, 7.768], [7.31, 4.896, 9.032], [0.869, 3.104, 8.724], [5.987, 9.432, 9.292], [7.095, 8.75, 10.26], [0.067, 4.255, 9.552], [10.016, 8.405, 7.656], [2.273, 7.023, 6.885], [2.165, 5.665, 5.987], [6.78, 6.022, 11.685], [5.89, 4.426, 8.351], [10.462, 2.546, 6.064], [2.137, 4.033, 8.057], [7.879, 7.685, 5.842], [0.058, 5.478, 13.629], [8.198, 4.75, 6.151], [9.816, 9.944, 7.155], [5.176, 10.099, 6.513], [4.969, 8.501, 6.735], [7.59, 0.715, 6.047], [3.784, 7.159, 15.972], [7.143, 6.095, 10.062], [8.616, 7.689, 7.28], [10.322, 4.751, 12.17], [0.765, 4.854, 10.89], [7.624, 8.881, 11.798], [2.608, 6.528, 8.41], [7.88, 3.614, 9.883], [9.007, 10.452, 5.83], [2.152, 4.015, 11.147], [2.394, 8.645, 10.273], [8.178, 0.549, 12.853], [3.714, 2.053, 10.453], [3.49, 7.952, 6.291], [4.893, 1.208, 11.189], [7.573, 7.339, 12.339], [8.405, 1.957, 12.041], [2.563, 3.915, 16.494], [8.546, 9.016, 5.078], [0.033, 7.069, 13.457], [6.987, 0.029, 8.43], [0.841, 7.789, 6.935], [8.214, 6.169, 5.308], [1.482, 3.083, 5.704], [5.055, 10.354, 10.255], [3.281, 1.709, 13.672], [6.249, 7.796, 5.997], [5.566, 3.624, 6.953], [1.615, 7.458, 9.548], [5.216, 6.134, 11.922], [1.256, 1.987, 9.84], [2.477, 4.132, 6.472], [10.492, 2.224, 7.647], [6.704, 2.803, 16.412], [6.104, 2.261, 11.117], [2.408, 0.062, 17.272], [9.454, 4.838, 14.647], [5.664, 2.043, 7.265], [4.088, 3.887, 6.324], [4.992, 8.235, 8.324], [2.259, 2.372, 11.064], [6.736, 4.058, 5.904], [1.24, 6.359, 10.67], [9.41, 3.754, 5.721], [3.436, 0.111, 20.908], [9.052, 10.267, 18.748], [2.023, 5.368, 21.393], [7.57, 0.194, 17.395], [3.632, 3.242, 14.074], [8.644, 1.869, 22.872], [8.646, 8.865, 22.874], [3.402, 8.601, 15.314], [0.908, 0.118, 21.107], [6.159, 3.619, 21.108], [0.586, 8.869, 22.919], [9.512, 3.61, 19.044], [9.94, 0.117, 22.5], [2.278, 5.562, 19.303], [0.208, 6.275, 16.769], [2.024, 8.868, 21.393], [4.871, 8.972, 19.045], [8.645, 5.369, 22.875], [2.72, 6.937, 17.234], [0.404, 4.351, 16.182], [4.653, 2.293, 18.459], [10.072, 1.566, 19.035], [5.08, 7.42, 16.962], [8.896, 3.674, 17.194], [3.956, 7.094, 18.854], [6.288, 3.504, 18.244], [8.687, 7.112, 20.915], [3.394, 8.866, 22.866], [8.688, 0.113, 20.917], [0.585, 1.869, 22.921], [8.485, 1.717, 16.201], [7.487, 2.28, 19.253], [0.96, 7.001, 18.442], [6.16, 0.12, 21.107], [3.434, 3.615, 20.91], [0.906, 3.618, 21.105], [4.687, 7.118, 22.494], [1.404, 4.871, 14.401], [7.276, 8.869, 21.4], [2.022, 1.869, 21.392], [9.985, 8.417, 18.732], [5.833, 1.868, 22.921], [4.698, 4.998, 18.49], [7.488, 8.828, 19.284], [9.98, 0.166, 16.995], [4.687, 0.117, 22.493], [9.94, 3.617, 22.499], [0.948, 1.444, 17.444], [2.314, 1.8, 19.183], [0.909, 7.117, 21.107], [6.16, 7.119, 21.109], [3.032, 3.755, 18.474], [4.687, 3.618, 22.494], [5.834, 5.367, 22.922], [7.386, 5.22, 19.201], [6.244, 9.076, 17.52], [7.64, 7.609, 17.06], [7.274, 1.869, 21.399], [3.392, 1.866, 22.863], [3.394, 5.369, 22.864], [0.587, 5.367, 22.919], [9.939, 7.117, 22.499], [4.829, 10.349, 16.858], [8.443, 6.952, 18.765], [3.436, 7.114, 20.908], [8.322, 0.896, 14.404], [10.01, 5.656, 19.174], [8.684, 3.616, 20.917], [7.275, 5.369, 21.401], [5.834, 8.87, 22.921], [3.811, 0.34, 18.643], [2.274, 8.458, 19.256], [4.134, 4.998, 10.163], [3.895, 7.671, 11.403], [3.433, 10.185, 15.904], [8.127, 6.238, 15.537], [0.851, 3.565, 18.131], [2.966, 4.447, 14.918], [2.026, 1.734, 12.516], [3.9, 5.834, 15.071], [5.654, 4.217, 15.042], [0.756, 8.904, 11.933], [2.952, 0.73, 14.863], [1.578, 8.024, 14.432], [0.024, 2.317, 15.849]]}, "structure_after_r2SCAN": {"cell_angstrom": [10.5, 10.5, 28.0], "elements": "O O O Si O O Si O O Si Si Si O O Si Si O Si O Si O Si Si Si O O Si O Si O O O Si Si O O Si O O Si O O Si O O O O O O O O O O Si O Si Si O O Si O O O O O O O O Si O O O O Hf Hf O O O O O O O O Hf Hf O O Hf O O O Hf O O O O Hf Hf O O O O Hf O Hf O O O Hf O Hf Hf O O O O O Hf Hf Hf O O O Hf Hf O O Hf O Hf O O O Hf O Hf O O O O Hf O Hf O Ag Ag Be Ag O Be O O Ag Ag O Ag O", "tags": "0110111100111100010000100000110111010111101111010000110011100111100010102121122122212112121111111122221112222122121112211221221112222211211222111111111111111", "positions_angstrom": [[9.99, 1.163, 5.275], [6.791, 10.068, 12.36], [4.398, 0.744, 12.647], [6.334, 0.602, 7.065], [0.078, 8.05, 9.156], [7.255, 4.459, 12.189], [7.454, 3.052, 11.345], [9.053, 9.674, 12.042], [8.33, 4.993, 7.768], [7.31, 4.896, 9.032], [0.893, 3.074, 8.701], [5.995, 9.402, 9.254], [7.115, 8.676, 10.166], [0.052, 4.186, 9.511], [10.016, 8.405, 7.656], [2.273, 7.023, 6.885], [2.165, 5.665, 5.987], [6.766, 5.965, 11.69], [5.89, 4.426, 8.351], [10.462, 2.546, 6.064], [2.137, 4.033, 8.057], [7.879, 7.685, 5.842], [-0.182, 5.107, 13.595], [8.198, 4.75, 6.151], [9.816, 9.944, 7.155], [5.176, 10.099, 6.513], [4.969, 8.501, 6.735], [7.59, 0.715, 6.047], [3.501, 6.691, 15.815], [7.132, 6.072, 10.073], [8.616, 7.689, 7.28], [10.163, 4.53, 12.06], [0.702, 4.752, 10.884], [7.634, 8.805, 11.704], [2.608, 6.528, 8.41], [7.834, 3.572, 9.859], [9.007, 10.452, 5.83], [2.06, 3.879, 11.21], [2.367, 8.569, 10.333], [8.151, 0.465, 12.722], [3.733, 2.05, 10.49], [3.49, 7.952, 6.291], [4.895, 1.126, 11.175], [7.528, 7.303, 12.308], [8.432, 1.889, 11.967], [2.319, 3.458, 16.361], [8.546, 9.016, 5.078], [-0.297, 6.69, 13.528], [6.987, 0.029, 8.43], [0.841, 7.789, 6.935], [8.214, 6.169, 5.308], [1.482, 3.083, 5.704], [5.044, 10.33, 10.176], [3.147, 1.322, 13.569], [6.249, 7.796, 5.997], [5.566, 3.624, 6.953], [1.586, 7.392, 9.584], [5.201, 6.048, 11.939], [1.307, 1.908, 9.748], [2.477, 4.132, 6.472], [10.492, 2.224, 7.647], [6.428, 2.311, 16.319], [6.092, 2.199, 11.205], [2.169, -0.473, 17.068], [9.231, 4.307, 14.519], [5.664, 2.043, 7.265], [4.088, 3.887, 6.324], [4.992, 8.235, 8.324], [2.232, 2.253, 11.031], [6.736, 4.058, 5.904], [1.196, 6.254, 10.668], [9.41, 3.754, 5.721], [3.149, -0.463, 20.742], [8.772, 9.696, 18.594], [1.737, 4.794, 21.227], [7.308, -0.36, 17.236], [3.423, 2.846, 13.992], [8.358, 1.295, 22.706], [8.359, 8.291, 22.708], [3.188, 8.129, 15.117], [0.622, -0.456, 20.942], [5.873, 3.045, 20.942], [0.3, 8.295, 22.754], [9.274, 3.078, 18.911], [9.653, -0.457, 22.334], [1.998, 5.022, 19.134], [-0.169, 5.701, 16.704], [1.738, 8.294, 21.227], [4.6, 8.428, 18.899], [8.358, 4.795, 22.709], [2.413, 6.46, 17.05], [0.168, 3.812, 16.052], [4.351, 1.749, 18.33], [9.758, 1.018, 18.87], [4.788, 6.895, 16.823], [8.668, 3.161, 17.056], [3.67, 6.556, 18.694], [5.984, 2.965, 18.151], [8.401, 6.538, 20.749], [3.108, 8.292, 22.7], [8.401, -0.461, 20.751], [0.299, 1.295, 22.755], [8.233, 1.247, 16.159], [7.188, 1.708, 19.089], [0.677, 6.457, 18.314], [5.874, -0.454, 20.941], [3.148, 3.041, 20.744], [0.62, 3.044, 20.939], [4.401, 6.544, 22.329], [1.174, 4.459, 14.308], [6.989, 8.295, 21.234], [1.736, 1.295, 21.226], [9.702, 7.854, 18.601], [5.547, 1.294, 22.755], [4.402, 4.474, 18.37], [7.208, 8.249, 19.113], [9.735, -0.416, 16.865], [4.4, -0.457, 22.327], [9.653, 3.043, 22.333], [0.678, 0.864, 17.32], [2.021, 1.206, 19.035], [0.623, 6.543, 20.941], [5.874, 6.545, 20.944], [2.75, 3.206, 18.34], [4.401, 3.044, 22.328], [5.548, 4.793, 22.756], [7.114, 4.656, 19.043], [5.98, 8.532, 17.368], [7.355, 7.046, 16.892], [6.988, 1.295, 21.234], [3.106, 1.292, 22.697], [3.108, 4.795, 22.698], [0.301, 4.793, 22.753], [9.653, 6.543, 22.333], [4.579, 9.822, 16.716], [8.18, 6.375, 18.585], [3.15, 6.54, 20.742], [8.182, 0.692, 14.289], [9.75, 5.09, 19.085], [8.398, 3.042, 20.751], [6.988, 4.795, 21.236], [5.548, 8.296, 22.755], [3.535, -0.227, 18.489], [1.997, 7.921, 19.104], [4.129, 4.81, 10.325], [3.865, 7.561, 11.431], [3.216, 9.698, 15.74], [7.831, 5.63, 15.419], [0.613, 3.001, 18.007], [2.712, 4.025, 14.807], [1.926, 1.388, 12.356], [3.662, 5.37, 14.917], [5.4, 3.869, 15.143], [0.918, 9.417, 11.893], [2.782, 0.248, 14.661], [1.373, 7.679, 14.138], [-0.196, 1.787, 15.754]]}, "run_times": ["melt and quench of 2 cells with the learned potential PET-MAD, 64 runs (157 atoms): 2,013 to 5,368 s each on 4 vCPUs (AMD EPYC, Intel Xeon).", "r²SCAN relaxation, 124 runs (157 atoms): 107 to 749 s each on 16 vCPUs (AMD EPYC, Intel Xeon).", "HSE06 single point, 4 runs (157 atoms): 592 to 692 s each on 16 vCPUs (AMD EPYC)."]}